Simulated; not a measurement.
{"formula": "Ta2NiS5", "space_group": "Cmcm", "property": "relaxed structure and ground state", "method": {"name": "PBE", "program": "VASP 6.6.1", "in_general": "The crystal is relaxed with density functional theory in VASP, a plane-wave PAW code, using PBE, a GGA functional, with spin. DFT starts from a learned potential's guess (PET-MAD or PET-OMat) where that lies near the starting structure, and from the starting structure too where the guess goes far. A few collinear magnetic orders are tried wherever a moment survives, and the relaxation keeps the starting symmetry unless such an order lowers it. All this is at 0 K, for perfectly ordered crystals, without zero-point energy, spin–orbit coupling, a Hubbard U or long-range dispersion forces. VASP gives the energies, forces and stresses, and our own optimiser moves the atoms and the cell, with the stress corrected for the finite cutoff."}, "values": {"volume_Å3_per_atom": 22.14, "density_g_per_cm3": 5.45, "formation_energy_eV_per_atom": -0.941, "band_gap_eV": 0.0, "magnetic_order": "none"}, "structure": {"cell": {"a": 3.425, "b": 13.614, "c": 15.192}, "sites": [["Ni", "4c", 0, 0.2016, 0.25], ["Ta", "8f", 0, 0.2768, 0.6082], ["S", "4c", 0, 0.8099, 0.25], ["S", "8f", 0, 0.0993, 0.1355], ["S", "8f", 0, 0.3408, 0.0503]], "relaxed_in": "PBE", "starting_structure": "a calculated one from the Materials Project", "before_relaxation": {"space_group": "Cmcm", "cell": {"a": 3.43, "b": 12.67, "c": 15.162}, "sites": [["Ni", "4c", 0, 0.1992, 0.25], ["Ta", "8f", 0, 0.2782, 0.609], ["S", "4c", 0, 0.8138, 0.25], ["S", "8f", 0, 0.0904, 0.1361], ["S", "8f", 0, 0.3467, 0.0501]]}}, "notes_on_the_results": {"notes": ["Relaxed Ta₂NiS₅: space group Cmcm, 16 atoms in the primitive cell, 22.14 Å³ per atom, 5.45 g/cm³", "Neighbours: Ni has 4 S (2 at 2.23 and 2 at 2.26 Å) and 4 Ta at 2.77 Å [NiS₄ tetrahedron, angles 99 to 114°]. Ta has 6 S at 2.44 to 2.56 Å and 2 Ni at 2.77 Å [TaS₆ octahedron, angles 84 to 101°]. S1 has 2 Ni at 2.26 Å and 2 Ta at 2.46 Å. S2 has 1 Ni at 2.23 Å and 2 Ta at 2.44 Å. S3 has 3 Ta (2 at 2.50 and 1 at 2.56 Å). The shortest Ni–Ni distance is 3.43 Å and Ta–Ta 3.43 Å.", "The strongest bonds, judged by their lengths, form layers, and the shortest contact between those is S–S at 4.12 Å.", "Formation energy: −0.941 eV per atom, from ferromagnetic fcc Ni (space group Fm-3m), bcc Ta (space group Im-3m) and orthorhombic S₈ (space group Fddd).", "Magnetism: no moments. No lower state came from starting with parallel or opposed spins.", "Band gap (PBE): none, as the valence and conduction bands overlap, by at least 0.11 eV. The density of states at the Fermi level, averaged over about 0.1 eV, is 0.19 per eV per atom."]}, "run_times": {"this_calculation": ["VASP, PBE single point, 8 runs (light settings): from 1.7 min (16 atoms, 24 k-points, spin-polarised) to 63 min (32 atoms, 48 k-points, spin-polarised) on 32 vCPUs, summing to 3.1 h.", "The learned potential PET-OMat, finite-difference Hessian to precondition DFT's relaxation, 2 runs (16 atoms): 11 to 14 s each on 4 vCPUs (AMD EPYC).", "VASP, PBE relaxation, 2 runs (16 atoms): 21 min (54 k-points, 7 steps) and 54 min (160 k-points, 8 steps) on 32 vCPUs.", "VASP, PBE single point with band energies (16 atoms, 160 k-points, bands at 367 k-points): 19 min on 32 vCPUs (Intel Xeon).", "Together these used 149 vCPU-hours."]}}